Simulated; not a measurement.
{"formula": "TaVNi", "space_group": "Imma", "property": "orbital make-up of the electronic states", "method": {"name": "r²SCAN, with Löwdin's projections of the states", "program": "our DFT code", "known_error": "In our tests on 61 crystals, our DFT code and VASP agreed within 0.05 eV on a centre and 1 point on a share nine times in ten, but another choice of orbitals often changes a share by 10 to 60% of itself, and typically moves a centre by 0.1 eV, or by 0.3 for an early metal's d and 0.7 for a metal's p."}, "notes": ["Our DFT code projects the states on free atoms' orbitals, made orthogonal by Löwdin's method, and our own script averages over energy, so counts and shares are approximate.", "A shell's centre is the mean energy of the middle 80% of its filled states, over all its element's atoms, and its marks are the means around their 10% and 90% points. Its count includes its share of the bonds, so a formally empty shell has one too.", "Energies are from the Fermi level, and states are counted down to −12 eV, or −17 for Ta 5d and V 3d. A shell may have gaps between its marks, so its centre is a mean and needn't be a level. Weight in a distant band can pull a mark far out, and the centre too.", "Densities of states are of both spins, and are converged to about 5%, except beside narrow peaks and in dips. Those at the Fermi level are averaged over about 0.1 eV, so beside a steep edge they take in its tail.", "The rest of the states lies in shells that aren't named, such as most elements' outer s, or in no orbital, as between the atoms. Most metals' empty p shells aren't projected on, so their neighbours' counts and shares take in part of that weight.", "These states are calculated without spin–orbit coupling, which would split Ta 5d."], "caution": "The crystal's structure or ground state is in some doubt; see the notes after the results.", "values": {"filled_shells": {"Ta 5d": {"electrons_per_atom": 4.1, "centre_eV": -2.17, "lower_mark_eV": -4.5, "upper_mark_eV": -0.4}, "V 3d": {"electrons_per_atom": 4.0, "centre_eV": -1.9, "lower_mark_eV": -4.2, "upper_mark_eV": -0.3}, "Ni 3d": {"electrons_per_atom": 8.7, "centre_eV": -2.76, "lower_mark_eV": -4.1, "upper_mark_eV": -1.2}}, "states_at_the_fermi_level_per_eV_per_atom": 1.1, "mean_states_per_eV_per_atom_in_ranges_from_the_fermi_level": {"−1.5 to 0 eV": 1.03, "−0.3 to 0 eV": 1.17, "0 to 0.3 eV": 1.13, "0 to 1.5 eV": 0.92}, "shares_at_the_fermi_level_percent": {"V 3d": 40, "Ta 5d": 31, "Ni 3d": 21, "the rest": 8}, "states_at_the_fermi_level_per_eV_per_atom_of_its_element": {"Ta 5d": 1.03, "V 3d": 1.31, "Ni 3d": 0.7}}, "structure": {"cell": {"a": 4.777, "b": 4.956, "c": 6.988}, "sites": [["Ta", "4e", 0, 0.25, 0.6225], ["V", "4c", 0.25, 0.25, 0.25], ["Ni", "4a", 0, 0, 0]], "relaxed_in": "r²SCAN", "starting_structure": "a calculated one from the Alexandria database"}, "ground_state": {"method": "r²SCAN", "program": "our DFT code", "energy_above_hull_meV_per_atom": 50, "magnetic_order": "ferromagnetic"}, "notes_on_the_results": {"notes": ["Within 1.5 eV of the Fermi level the density of states, per eV and atom and averaged over about 0.1 eV, is highest (1.21) at −0.40 eV. Within 1.5 eV of the Fermi level it is lowest (0.73) at +1.30 eV.", "The remaining notes are on the crystal's structure and ground state.", "Another structure of this formula, one from the Materials Project in space group Amm2, lies 38 meV per atom below the crystal.", "DFT often gives a metal weak moments that the real one lacks, so this one's may not be real."]}, "run_times": {"this_property": ["Our DFT code, r²SCAN single point with density of states (6 atoms, 10×10×10 k-mesh, 19×19×19 k-mesh for the density of states, spin-polarised): 1.8 min on 16 vCPUs (Intel Xeon)."]}}